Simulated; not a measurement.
{"formula": "La2Pt3As", "space_group": "Fmmm", "property": "relaxed structure and formation energy", "method": {"name": "r²SCAN", "program": "our DFT code", "known_error": "On alloys and other crystals with few anions or none in our tests, it missed measured formation enthalpies by 0.05 eV per atom and volumes by 1.5% on average. Its competing phases and elements may have used any of our builds. Put on one zero, their energies agreed within 0.13 meV per atom in nine of ten, but about one magnetic run in fifty ended in another state."}, "notes": ["A learned potential took the relaxation's first steps, and DFT finished it. No distortion of lower symmetry was looked for, except any that an order of spins or orbitals brings, so the crystal may be unstable against one.", "The values with spin–orbit coupling rest on a further run, with no atom moved. All the others leave it out. In our tests on six compounds, our DFT code and VASP differed by 0.01 eV per atom on average in the coupling's effect on the formation energy.", "The hull is built from a list of measured and predicted phases of these elements, in the same method. Most of those were relaxed by a learned potential and then loosely by DFT, which in a few left the potential's cell as it was.", "In our tests the cohesive energies of 22 transition metals missed by 0.4 eV per atom on average, and a compound carries its elements' errors in proportion.", "The states at the Fermi level are averaged over about 0.1 eV.", "A label such as La1 counts that element's sites, in the structure's order.", "The formation energy is relative to double hcp La, fcc Pt and black As (not its usual form).", "Our list of phases has no other structure of this formula, so none was compared."], "structure": {"cell": {"a": 8.076, "b": 8.849, "c": 15.306}, "sites": [["La", "8f", 0.25, 0.25, 0.25], ["La", "8g", 0.2395, 0, 0], ["Pt", "8i", 0, 0, 0.1705], ["Pt", "16m", 0, 0.2434, 0.4148], ["As", "8i", 0, 0, 0.3339]], "relaxed_in": "r²SCAN", "before_relaxation": {"source": "a calculated one from the Alexandria database", "space_group": "Fmmm", "cell": {"a": 8.034, "b": 8.885, "c": 15.456}, "sites": [["La", "8f", 0.25, 0.25, 0.25], ["La", "8g", 0.2403, 0, 0], ["Pt", "8i", 0, 0, 0.1717], ["Pt", "16m", 0, 0.2441, 0.4149], ["As", "8i", 0, 0, 0.3345]]}}, "values": {"formation_energy_eV_per_atom": -1.27, "energy_above_hull_meV_per_atom": 59, "cohesive_energy_eV_per_atom": 5.9, "band_gap_eV": 0.0, "states_at_fermi_level_per_eV_per_atom": 0.28, "unenhanced_sommerfeld_coefficient_mJ_per_K2_per_mol_of_atoms": 0.67, "density_g_per_cm3": 11.39, "volume_Å3_per_atom": 22.79, "magnetic_order": "none", "formation_energy_with_spin_orbit_eV_per_atom": -1.242, "band_gap_with_spin_orbit_eV": 0.0, "states_at_fermi_level_with_spin_orbit_per_eV_per_atom": 0.25, "dimensions_of_bonding": 3, "is_polar": false, "nearest_neighbours_Å": {"Pt–As": 2.48, "La–Pt": 3.23}, "neighbours": {"La1": "8 Pt at 3.23 Å, 4 As at 3.26 Å and 2 La at 4.04 Å", "La2": "10 Pt (2 at 3.25, 4 at 3.26 and 4 at 3.28 Å), 2 As at 3.30 Å and 1 La at 3.87 Å", "Pt1": "1 As at 2.50 Å, 2 Pt at 2.62 Å and 6 La (4 at 3.23 and 2 at 3.25 Å)", "Pt2": "1 As at 2.48 Å, 2 Pt at 2.61 and 2.62 Å and 6 La (2 at 3.23, 2 at 3.26 and 2 at 3.28 Å)", "As": "3 Pt (2 at 2.48 and 1 at 2.50 Å) and 6 La (4 at 3.26 and 2 at 3.30 Å)"}, "lowest_mixture_of_other_formulas": [{"formula": "La7Pt16", "space_group": "I-42m", "share_of_atoms": 0.548, "formation_energy_eV_per_atom": -1.148, "structure_is_by_analogy": true}, {"formula": "LaPtAs", "space_group": "P6_3/mmc", "share_of_atoms": 0.262, "formation_energy_eV_per_atom": -1.473, "structure_is_by_analogy": true}, {"formula": "La5Pt2As5", "space_group": "P-3m1", "share_of_atoms": 0.191, "formation_energy_eV_per_atom": -1.656, "structure_is_from": "our own calculations"}], "energy_above_that_mixture_meV_per_atom": 59}, "notes_on_the_results": {"notes": ["Through its 4 As, La1 shares edges with 4 La, and corners with 12 La (La–As–La 85 to 134°). Through its 2 As, La2 shares an edge with 1 La, and corners with 8 La (La–As–La 85 to 134°). That count leaves out Pt.", "No lower state came from starting with parallel spins.", "It has no gap, as the valence and conduction bands overlap, by at least 0.48 eV.", "With spin–orbit coupling it has no gap, as the valence and conduction bands overlap by at least 0.35 eV. Without it there is none, as they overlap by at least 0.48 eV. The two overlaps come from different k-points, so a change in them needn't all be the coupling's."]}, "run_times": {"relaxation_and_ground_state": ["The learned potential PET-MAD, first guess at the structure, which DFT may not use (12 atoms): 12 s on 4 vCPUs (Intel Xeon).", "Our DFT code, r²SCAN single point, 4 runs (12 atoms): from 19 s (128 k-points, light settings) to 48 s (128 k-points, spin-polarised, light settings) on 4 vCPUs (Intel Xeon), summing to 2.1 min.", "Our DFT code, r²SCAN single point (12 atoms, 360 k-points): 16 s on 16 vCPUs (Intel Xeon).", "Our DFT code, r²SCAN relaxation (12 atoms, 147 k-points, 5 steps): 26 s on 16 vCPUs (Intel Xeon).", "Our DFT code, r²SCAN single point with band energies, 4 runs (12 atoms, 189 k-points): from 18 s (bands at 33 k-points) to 58 s (bands at 510 k-points) on 16 vCPUs (Intel Xeon), summing to 2.1 min.", "Our DFT code, r²SCAN single point with density of states (12 atoms, 75 k-points, 600-point k-mesh for the density of states): 28 s on 16 vCPUs (Intel Xeon).", "Our DFT code, r²SCAN+SOC single point with density of states (12 atoms, 75 k-points, 600-point k-mesh for the density of states): 63 s on 16 vCPUs (Intel Xeon).", "Our DFT code, r²SCAN+SOC single point with band energies (12 atoms, 75 k-points, bands at 11 k-points): 22 s on 16 vCPUs (Intel Xeon).", "Together these used 84 vCPU-minutes."]}}